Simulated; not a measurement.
{"formula": "HoVO3", "space_group": "P2_1/c", "property": "refractive index and optical absorption", "method": {"name": "r²SCAN+U by independent particles, moved to HSE06's gap, without excitons, local fields, phonons or spin–orbit coupling", "program": "our DFT code", "known_error": "We have no test on magnets or with 4f electrons held in the core, and in our tests on 54 other crystals with direct gaps over 1.2 eV, it missed the refractive index measured below the gap by 3% on average."}, "notes": ["The onsets share the error of HSE06's gap. In our tests on seven magnetic oxides of Ti or V, HSE06's gap was 0.9 to 2.2 eV wider than the measured one.", "Coordinates of k are in the reciprocal axes of the conventional cell.", "The remaining notes are on the crystal's structure and ground state.", "Ho is calculated as trivalent, with its 4f electrons held in the core, so their moment and levels are left out. Its PAW file is pslibrary's, regenerated with an added f projector that was set by agreement with VASP.", "In our tests on oxides, the gap in r²SCAN with a U missed measured ones by 0.5 eV on average, and was about as often too wide as too narrow.", "r²SCAN+U can choose the wrong magnetic order, or give one to a crystal that really has none.", "With a U, an order of the d orbitals can distort a crystal far more than it really does."], "caution": "Some of these results are doubtful; see the notes after them.", "values": {"refractive_index_at_long_wavelengths": 2.15, "electronic_permittivity": 4.61, "refractive_index_at_589_nm": 2.23, "refractive_index_at_589_nm_by_polarisation": {"along b": 2.17, "at 4° from c": 2.18, "nearly perpendicular to the bc plane": 2.33}, "birefringence_at_long_wavelengths": 0.09, "birefringence_at_589_nm": 0.162, "abbe_number": 14, "onset_of_direct_absorption_at_1_per_μm_eV": 3.0, "onset_above_band_gap_eV": 0.21, "onset_of_direct_absorption_at_10_per_μm_eV": 3.09, "direct_absorption_at_589_nm_per_μm": 0, "efficiency_of_an_ideal_solar_cell_0.5_μm_thick_by_direct_absorption_percent": 4.1}, "structure": {"cell": {"a": 7.498, "b": 5.249, "c": 5.638, "beta": 90.06}, "sites": [["Ho", "4e", 0.2501, 0.0228, 0.4273], ["V", "2a", 0, 0, 0], ["V", "2b", 0.5, 0, 0], ["O", "4e", 0.0578, 0.1941, 0.6889], ["O", "4e", 0.2502, 0.6157, 0.541], ["O", "4e", 0.4402, 0.1837, 0.7005]], "relaxed_in": "r²SCAN+U (U = 1 eV on V)", "starting_structure": "a measured one from the Crystallography Open Database"}, "ground_state": {"method": "r²SCAN+U", "program": "our DFT code", "energy_above_hull_meV_per_atom": 0, "magnetic_order_without_4f_moments": "antiferromagnetic"}, "notes_on_the_results": {"notes": ["Every transition is moved up by 1.44 eV, which makes the least direct gap 2.79 eV, as in HSE06. That is also its band gap.", "The transition across r²SCAN+U's least direct gap, at the zone-boundary point k = (0, 0.5, 0.5), is forbidden or nearly so: its Kane energy 2|p|²/m is under 0.01 eV. No transition at that point up to 3.0 eV higher has a mean Kane energy of 1 eV.", "The polarisations' onsets lie close together: their spread, from where one reaches 1 per μm to where all do, is 0.06 eV.", "Up to 10 eV, the mean ε₂, smoothed by 0.1 eV, has peaks of 2.8 at 3.2 eV, 1.3 at 4.3 eV and 2.4 at 5.8 eV.", "The mean indices, the absorption, its onsets and the efficiency are from n and k averaged over the three principal polarisations, whose permittivities are the eigenvalues of the complex tensor. The electronic permittivity is the mean of those eigenvalues in the static limit, and so needn't be the mean index squared.", "Sunlight (AM1.5G) offers 3.2 mA/cm² above the band gap of 2.79 eV, of which a film 500 nm thick on a mirror, with no reflection at its front, absorbs 1.8. With only the radiative loss of a perfect absorber with that gap, a film's efficiency would be 4.1%. That is as uncertain as the absorption near the edge.", "The shift exceeds the gap that it corrects, so the strength of the absorption near the edge is uncertain. Where that absorption is strong, the index is uncertain too, even at long wavelengths. In a magnet one shift for all transitions is crude, and those within an ion's own shell, which colour many such crystals, are missing. The 4f electrons of Ho are held in the core, so every transition from or to them is missing, and the real crystal can absorb light below these onsets.", "The remaining notes are on the crystal's structure and ground state.", "The crystal's structure is within 0.1 Å of space group Pnma.", "The crystal's relaxation began in space group Pnma with 20 atoms in the primitive cell, and didn't keep that symmetry."]}, "run_times": {"this_property": ["Our DFT code, HSE06 single point with band energies, 2 runs (20 atoms, 32 k-points, bands at 2 k-points, spin-polarised): 12 to 13 min each on 16 vCPUs (Intel Xeon).", "Our DFT code, PBEsol+U single point, 2 runs (20 atoms, 12 k-points, spin-polarised): 15 to 63 s each on 16 vCPUs (Intel Xeon).", "Our DFT code, PBEsol+U search for the lowest filling of the orbitals (20 atoms, 12 k-points, spin-polarised, light settings): 48 s on 16 vCPUs (Intel Xeon).", "Our DFT code, r²SCAN+U single point with independent-particle optics, 2 runs (20 atoms, 180 k-points, spin-polarised): 1.8 min (1 k-point for the optics, 65 empty bands) and 41 min (92 empty bands, k·p interpolation between the k-points) on 16 vCPUs (Intel Xeon).", "Together these used 19 vCPU-hours."]}}